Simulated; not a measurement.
{"formula": "AgBr", "space_group": "Fm-3m", "property": "relaxed structure and ground state", "method": {"name": "LAK", "program": "VASP 6.6.1", "in_general": "The crystal is relaxed with density functional theory in VASP, a plane-wave PAW code, using LAK, a meta-GGA functional, with spin. DFT starts from a learned potential's guess (PET-MAD or PET-OMat) where that lies near the starting structure, and from the starting structure too where the guess goes far. A few collinear magnetic orders are tried wherever a moment survives, and the relaxation keeps the starting symmetry unless such an order lowers it. All this is at 0 K, for perfectly ordered crystals, without zero-point energy, spin–orbit coupling, a Hubbard U or long-range dispersion forces. VASP gives the energies, forces and stresses, and our own optimiser moves the atoms and the cell, with the stress corrected for the finite cutoff."}, "structure": {"cell": {"a": 5.939}, "sites": [["Ag", "4a", 0, 0, 0], ["Br", "4b", 0.5, 0.5, 0.5]], "relaxed_in": "LAK", "starting_structure": "a measured one from the Crystallography Open Database", "before_relaxation": {"space_group": "Fm-3m", "cell": {"a": 5.772}, "sites": [["Ag", "4a", 0, 0, 0], ["Br", "4b", 0.5, 0.5, 0.5]]}}, "values": {"volume_Å3_per_atom": 26.19, "density_g_per_cm3": 5.95, "formation_energy_eV_per_atom": -0.615, "band_gap_eV": 1.7, "least_direct_gap_eV": 3.31, "magnetic_order": "none"}, "measured": ["Measured at an unlisted temperature: a = 5.772 Å (Hull and Keen, Physical Review B, 1999; COD 9011682). The relaxed volume is 8.9% larger."], "notes_on_the_results": {"notes": ["Relaxed AgBr: space group Fm-3m, 2 atoms in the primitive cell, 26.19 Å³ per atom, 5.95 g/cm³", "Neighbours: Ag has 6 Br at 2.97 Å [AgBr₆ octahedron]. Br has 6 Ag at 2.97 Å.", "Formation energy: −0.615 eV per atom, from fcc Ag (space group Fm-3m) and solid Br₂ (space group Cmce).", "Magnetism: no moments survive from a start with parallel spins.", "Band gap (LAK): 1.70 eV, indirect, from L to Γ. The least direct gap is 3.31 eV, at Γ."]}, "run_times": {"this_calculation": ["VASP, LAK single point, 2 runs (2 atoms): 23 s (5×5×5 k-mesh, spin-polarised, light settings) and 23 s (7×7×7 k-mesh) on 4 vCPUs (AMD EPYC).", "The learned potential PET-OMat, finite-difference Hessian to precondition DFT's relaxation (2 atoms): 10 s on 4 vCPUs (AMD EPYC).", "VASP, LAK relaxation (2 atoms, 5×5×5 k-mesh, 4 steps): 69 s on 4 vCPUs (AMD EPYC).", "VASP, LAK single point with band energies (2 atoms, 6×6×6 k-mesh, bands at 59 k-points): 59 s on 4 vCPUs (AMD EPYC).", "Together these used 12 vCPU-minutes."]}}